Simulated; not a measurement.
{"material": "amorphous La₆₁Al₃₉ oxide", "nominal_atomic_percent": {"Al": 15.6, "La": 24.4, "O": 60.0}, "how_its_cells_were_made": "The learned potential PET-MAD-S 1.6 cooled 6 melts of about 100 atoms (starting temperature 3400 to 4200 K) at 76 to 92 K/ps, with its pressure corrected to DFT's, to 45% of their starting temperature, and then to 300 K in a few ps. VASP, in r²SCAN+rVV10 without spin, then relaxed each glass's atoms and volume at 0 K. Springs kept the hot anions from pairing. So fast a quench leaves more disorder than a real glass has, and the composition may really crystallise or unmix.", "cell": "Number 3 of 6. One cell's values scatter about the glass's.", "atoms_in_the_cell": {"Al": 16, "La": 24, "O": 60}, "structure": {"method": "A learned potential's quench, last relaxed in r²SCAN+rVV10 by our DFT code.", "cubic_cell_side_angstrom": 11.329, "positions_angstrom": {"Al": [[3.62, 4.04, 2.31], [8.69, 6.15, 2.68], [5.6, 6.77, 1.63], [4.59, 10.17, 6.24], [10.9, 9.26, 7.77], [0.18, 4.45, 6.91], [9.8, 6.7, 8.83], [9.45, 10.41, 10.37], [2.42, 8.5, 7.2], [1.03, 5.74, 1.89], [7.82, 8.45, 0.92], [9.22, 2.1, 10.15], [5.4, 7.23, 7.09], [9.34, 10.07, 3.7], [3.02, 8.57, 1.44], [6.5, 5.82, 9.74]], "La": [[10.56, 7.3, 5.13], [9.77, 4.97, 0.02], [10.7, 1.09, 7.07], [5.92, 1.66, 9.31], [4.12, 4.57, 7.65], [9.13, 3.14, 3.94], [2.81, 1.23, 7.39], [6.32, 5.21, 4.6], [1.82, 10.68, 10.13], [3.81, 0.91, 1.47], [5.52, 9.17, 9.91], [8.16, 4.09, 7.56], [7.83, 9.98, 7.06], [7.39, 0.43, 1.74], [6.01, 9.03, 3.79], [1.81, 6.8, 10.14], [1.6, 3.25, 4.6], [1.81, 3.06, 10.44], [5.52, 1.67, 4.81], [1.73, 10.36, 4.55], [3.12, 6.75, 4.64], [10.88, 8.43, 1.33], [6.37, 3.69, 0.89], [10.98, 1.15, 1.42]], "O": [[8.25, 9.21, 10.74], [1.6, 3.42, 7.27], [0.72, 5.48, 5.58], [3.94, 4.65, 5.27], [8.54, 4.54, 1.99], [1.48, 8.25, 5.71], [3.27, 8.82, 11.01], [8.25, 6.01, 9.37], [10.91, 9.27, 3.51], [3.61, 2.53, 3.28], [9.8, 7.88, 7.52], [9.34, 0.49, 3.41], [9.88, 10.37, 8.69], [6.01, 4.17, 9.3], [5.5, 11.19, 2.85], [10.32, 3.33, 6.14], [8.83, 5.78, 4.44], [8.95, 0.63, 11.08], [5.54, 7.08, 8.98], [8.81, 1.95, 8.45], [3.52, 7.1, 7.21], [1.66, 1.09, 0.51], [0.88, 0.91, 8.76], [6.64, 10.88, 8.91], [1.12, 1.12, 5.46], [6.32, 5.65, 6.98], [1.13, 8.68, 8.45], [2.39, 10.05, 2.15], [10.77, 7.06, 10.25], [3.63, 0.88, 9.75], [6.2, 10.92, 5.68], [10.91, 10.18, 6.29], [6.09, 8.51, 0.92], [3.71, 0.33, 5.52], [1.69, 7.34, 1.33], [5.74, 8.95, 7.2], [11.28, 2.81, 2.95], [7.37, 3.2, 5.6], [6.98, 6.86, 2.81], [8.4, 9.19, 4.89], [2.25, 5.0, 2.88], [4.19, 7.65, 2.39], [10.5, 5.21, 8.14], [6.18, 5.96, 0.14], [4.84, 2.34, 7.29], [10.84, 6.27, 2.62], [3.87, 9.18, 4.93], [10.99, 10.28, 11.28], [2.7, 4.97, 9.46], [0.85, 4.98, 0.33], [8.46, 9.56, 2.18], [8.92, 7.1, 1.15], [3.67, 3.31, 0.73], [5.03, 5.1, 2.41], [10.74, 2.69, 10.83], [6.99, 2.42, 2.89], [3.29, 10.01, 7.56], [8.15, 3.33, 10.73], [5.42, 7.18, 5.21], [5.84, 1.35, 0.32]]}}, "density": {"method": "The volume that VASP's r²SCAN+rVV10 gave after the learned potential's quench.", "known_error": "It was 4% from the measured density (root mean square) in 45 oxide glasses and dense films.", "g_per_cm3": 5.4}, "thermal_conductivity": {"method": "Calculated by the harmonic theory of Allen and Feldman, in r²SCAN+rVV10 without spin, by our plane-wave PAW DFT code. That relaxed the cell's atoms again at its volume, to 0.003 eV/Å, and found its force constants by perturbation theory, at 500 eV and Γ. They were interpolated to 4×4×4 wavevectors, with the long-ranged forces of the Born charges. A mode's diffusivity sums its couplings to the others by the heat flux, and we gave that sum's delta function a Gaussian's standard deviation of 1 meV, which is four spacings of the lower half of the modes. The modes have Bose–Einstein statistics, and the structure is frozen at every temperature. Anharmonicity, the long free paths of sound waves, any electrons' heat and a film's interfaces are left out.", "known_error": "It usually reads low, and it failed its check on films. For about 55 bulk oxide glasses at room temperature, it gave a median 0.8 of the measured value, and 0.65 to 1.1 for eight in ten. About a quarter of those were measured as diffusivities, which we multiplied by our own heat capacities. For 19 oxide and nitride films the median was 0.8 too, but that range was 0.5 to 1.6, and it predicted the changes between one laboratory's films no better than assuming none. In–Zn and In–Ga–Zn oxides read 0.45 to 0.75, and no oxide of Hf or Zr could be checked. Other temperatures are nearly unchecked, and the cold values can be much lower still, as Si₃N₄'s was at 100 K.", "at_300_k_w_per_m_k": 0.78, "along_x_y_and_z_at_300_k_w_per_m_k": [0.832, 0.793, 0.714], "by_temperature_w_per_m_k": {"100 K": 0.396, "150 K": 0.549, "200 K": 0.656, "250 K": 0.729, "300 K": 0.78, "400 K": 0.841, "500 K": 0.874, "600 K": 0.894}}, "dielectric_response": {"method": "Perturbation theory in r²SCAN+rVV10 by our DFT code, on a shifted 2×2×2 mesh, with the ions' part from the harmonic modes at Γ. One soft mode can dominate that part in a cell.", "known_error": "These weren't themselves checked against measurements. In 356 oxide cells both constants were a median 2% above those of a method in VASP, whose static constant erred by about 25% against measured oxides. That one was 1.6 to 1.8 times too high for five of nine films with much La or Zr, and only 0.4 to 0.6 of the four highest measured constants, those of Nb₂O₅, SrTa₂O₆, LaLuO₃ and a bismuth borate.", "electronic_dielectric_constant": 3.81, "static_dielectric_constant": 18.4, "mean_born_charges_e": {"Al": 2.68, "La": 4.02, "O": -2.32}}, "run_times": ["r²SCAN+rVV10 relaxation, perturbation theory with a field and Allen–Feldman sums in our DFT code (100 atoms): 554 s on 16 vCPUs (AMD EPYC)."]}